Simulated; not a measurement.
{"formula": "LiAsO3", "space_group": "R-3", "property": "elastic stiffness", "method": {"name": "r²SCAN, from the stresses under strains of about 1% with the atoms relaxed, at 0 K", "program": "dft", "known_error": "In our tests of r²SCAN on semiconductors and insulators without moments, the bulk modulus was typically 6% from the measured one (167 crystals), and the shear modulus 4%, mostly too high (57)."}, "notes": ["The constants are the independent ones, in Voigt's notation, with x along a and y in the plane of a and b.", "The first three moduli are a polycrystal's, as Hill's means of Reuss's and Voigt's bounds, and they give the sound speeds and the Debye temperature. The hydrostatic bulk modulus is a single crystal's, in the limit of zero pressure. The minimum conductivity is Cahill's estimate of what vibrations alone would carry in the same solid fully disordered, at high temperature, and isn't the crystal's.", "An elastically stable crystal can still have unstable vibrations.", "The remaining notes are on the crystal's structure and ground state.", "The gap in r²SCAN is typically 20 to 30% too narrow, by our tests."], "caution": "Some of these results are doubtful; see the notes after them.", "structure": {"cell": {"a": 4.814, "c": 14.187}, "sites": [["Li", "6c", 0, 0, 0.134], ["As", "6c", 0, 0, 0.3387], ["O", "18f", 0.0079, 0.3762, 0.9274]], "relaxed_in": "r²SCAN", "starting_structure": "a measured one from the Crystallography Open Database"}, "values": {"bulk_modulus_GPa": 105, "shear_modulus_GPa": 53.3, "young_modulus_GPa": 137, "poisson_ratio": 0.28, "elastically_stable": true, "elastic_constants_GPa": {"C11": 333, "C12": 119, "C13": 15.5, "C33": 127, "C44": 19.2, "C14": 11.8, "C15": -2.4}, "density_g_per_cm3": 4.54, "hydrostatic_bulk_modulus_GPa": 88.5, "bulk_modulus_bounds_GPa": [88.5, 121], "shear_modulus_bounds_GPa": [34.5, 72.1], "universal_anisotropy_index": 5.8, "bulk_over_shear_modulus": 1.97, "young_moduli_along_x_y_z_GPa": [276, 276, 126], "linear_compressibilities_along_x_y_z_per_TPa": [1.96, 1.96, 7.37], "longitudinal_sound_speed_km_per_s": 6.22, "transverse_sound_speed_km_per_s": 3.42, "mean_sound_speed_km_per_s": 3.82, "debye_temperature_K": 537, "minimum_lattice_thermal_conductivity_W_per_m_K": 1.6}, "measured": ["Measured on LiAsO3 (C2/c): density 3.66 g/cm³ (single crystal, pycnometry)."], "ground_state": {"method": "r²SCAN", "program": "dft", "energy_above_hull_meV_per_atom": 0, "magnetic_order": "none"}, "notes_on_the_results": {"notes": ["The crystal is so anisotropic that its polycrystal's moduli are only a rough guide.", "The remaining notes are on the crystal's structure and ground state.", "Learned potentials relaxed some other structures of this formula and put them higher, and DFT didn't calculate them, so one may still be lower."]}, "run_times": {"this_property": ["r²SCAN relaxation in a fixed cell for the elastic constants, 2 runs (10 atoms, 200 k-points, 5 steps): 9 to 13 s each on 16 vCPUs.", "r²SCAN relaxation in a fixed cell for the elastic constants, 3 runs (10 atoms, 200 k-points): from 8 s (1 step) to 32 s (5 steps) on 4 vCPUs, summing to 52 s.", "Together these used 9.3 vCPU-minutes."]}}